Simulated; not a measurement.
{"formula": "Ti3As", "space_group": "P4_2/n", "property": "electric field gradients and quadrupole couplings", "method": {"name": "r²SCAN", "program": "dft", "known_error": "In our tests on 74 crystals, none a known magnet or with a U, 83 quadrupole couplings lay typically 10% from the measured ones, but small ones can be far off, and in four salts with nearly degenerate d orbitals Fe's Mössbauer splittings were mostly 1.6 to 3 times too large."}, "notes": ["The gradients are for atoms at rest. Vzz is the tensor's principal value of largest size. A coupling is the size of eQVzz/h, for the isotope's tabulated quadrupole moment Q (Stone, IAEA, INDC(NDS)-0833, 2021). A site's number counts its element's sites in the structure's order.", "The gradients are those of the magnetic state, whose order, uneven filling of the orbitals or slight distortion can give a site a gradient or an asymmetry that the structure's symmetry forbids. Where it makes a site's atoms differ, the largest is given. An NQR line leaves out the hyperfine field of that order, which would split it."], "caution": "Some of these results are doubtful; see the notes after them.", "values": {"sites": {"Ti1": {"Vzz_1e21_V_per_m2": 2.19, "asymmetry": 0.77, "isotope": "49Ti", "quadrupole_coupling_size_MHz": 13.1, "highest_NQR_line_MHz": 2.63}, "Ti2": {"Vzz_1e21_V_per_m2": -4.43, "asymmetry": 0.33, "isotope": "49Ti", "quadrupole_coupling_size_MHz": 26.4, "highest_NQR_line_MHz": 5.6}, "Ti3": {"Vzz_1e21_V_per_m2": 2.44, "asymmetry": 0.92, "isotope": "49Ti", "quadrupole_coupling_size_MHz": 14.6, "highest_NQR_line_MHz": 2.84}, "As": {"Vzz_1e21_V_per_m2": 2.24, "asymmetry": 0.73, "Vzz_axis": "towards a neighbouring Ti", "isotope": "75As", "quadrupole_coupling_size_MHz": 16.8, "highest_NQR_line_MHz": 9.15}}}, "structure": {"origin_choice": 2, "cell": {"a": 10.135, "c": 5.109}, "sites": [["Ti", "8g", 0.0345, 0.5681, 0.2438], ["Ti", "8g", 0.1066, 0.2219, 0.0367], ["Ti", "8g", 0.145, 0.6675, 0.7123], ["As", "8g", 0.0449, 0.2087, 0.5383]], "relaxed_in": "r²SCAN", "starting_structure": "a calculated one from the Materials Project"}, "ground_state": {"method": "r²SCAN", "program": "dft", "energy_above_hull_meV_per_atom": 0, "magnetic_order": "antiferromagnetic"}, "notes_on_the_results": {"notes": ["By Löwdin's projections, As's p orbital along the axis of Vzz holds 1.33 electrons, and the two across it 1.34 each on average. These counts move charge from anions to cations, so they compare only between sites with like neighbours, and to about 0.03 electron. In our tests an imbalance of under 0.2 electron followed the gradient poorly.", "At Ti1, Ti2 and Ti3, a coarser mesh of k-points may change the gradient by up to a quarter, or by 0.04 × 10²¹ V/m² where it is small.", "Where the asymmetry is near 1, Vzz's sign and axis say little.", "The remaining notes are on the crystal's structure and ground state.", "Only some starts reach its moments, and DFT often gives such a metal moments that the real one lacks, so this one's may not be real."]}, "run_times": {"this_property": ["r²SCAN single point with electric field gradients, 2 runs (32 atoms, spin-polarised): 2.9 min (108 k-points) and 5.7 min (180 k-points) on 16 vCPUs (AMD EPYC).", "r²SCAN single point (32 atoms, 180 k-points, spin-polarised): 5.8 min on 16 vCPUs (AMD EPYC).", "Together these used 3.9 vCPU-hours."]}}